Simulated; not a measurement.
{"formula": "ZnB2O4", "space_group": "C2/c", "property": "band gap under pressure", "method": {"name": "r²SCAN, from cells of slightly less and more volume with the shape and atoms relaxed, at 0 K", "program": "dft", "known_error": "In our tests of r²SCAN on nine mostly stiff crystals without moments, the gap's dE/d ln V was on average 1.0 eV from the measured one and its dE/dP 7 meV per GPa, though a soft crystal's error per GPa can be many times that."}, "notes": ["The remaining notes are on the crystal's structure and ground state.", "The gap in r²SCAN is typically 20 to 30% too narrow, by our tests."], "caution": "Some of these results are doubtful; see the notes after them.", "values": {"gap_slope_with_pressure_meV_per_GPa": 57.4, "gap_slope_with_log_volume_eV": -5.99, "least_direct_gap_slope_with_log_volume_eV": null, "hydrostatic_bulk_modulus_GPa": 104}, "structure": {"cell": {"a": 9.25, "b": 5.736, "c": 4.398, "beta": 106.01}, "sites": [["Zn", "4e", 0, 0.1822, 0.25], ["B", "8f", 0.19, 0.3914, 0.8811], ["O", "8f", 0.1427, 0.4159, 0.5423], ["O", "8f", 0.1435, 0.1575, 0.9827]], "relaxed_in": "r²SCAN", "starting_structure": "a calculated one from the Open Quantum Materials Database"}, "ground_state": {"method": "r²SCAN", "program": "dft", "energy_above_hull_meV_per_atom": 62, "band_gap_eV": 5.19, "magnetic_order": "none"}, "notes_on_the_results": {"notes": ["With 2% less and more volume (steps of 0.02 in ln V), and the shape and atoms relaxed, the pressure changes by +2.54 and −1.64 GPa, which is a bulk modulus of 104 GPa. Each 1% of volume changes a by 0.10%, b by 0.74% and c by −0.05%, and the angles too.", "The r²SCAN gap changes by +145 meV when squeezed and by −95 meV when stretched, so dE/d ln V is −5.99 eV and dE/dP is 57.4 meV per GPa. The two sides differ, so that slope is rough.", "The least direct gap changes by +133 meV when squeezed and by −77 meV when stretched. Those make no single slope. The squeezed side alone gives a dE/d ln V of −6.65 eV and the stretched side −3.84, and neither counts as a result."]}, "run_times": {"this_property": ["r²SCAN relaxation in a fixed cell, 9 runs (14 atoms, 324 k-points): from 9 s (1 step) to 16 s (6 steps) on 16 vCPUs (AMD EPYC), summing to 1.8 min.", "r²SCAN single point with band energies, 3 runs (14 atoms, bands at 90 k-points): from 32 s (80 k-points) to 33 s (96 k-points) on 4 vCPUs (Intel Xeon), summing to 97 s.", "Together these used 34 vCPU-minutes."]}}